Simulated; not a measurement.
{"material": "amorphous Al₀.₉La₀.₁O₁.₅ on monolayer MoS₂", "family": "amorphous insulators on monolayer channels", "design": {"channel": "MoS2", "host": "Al", "guest": "La", "share": 0.1, "nitrogen": 0}, "what": "one periodic stack of amorphous Al₀.₉La₀.₁O₁.₅ and monolayer MoS₂, with two interfaces", "formula": "Al47La5Mo12H8O82S24", "method": "A stack is periodic, with one perfect trigonal prismatic sheet of 12 formula units between the two faces of a film of the insulator. The film was melted and quenched alone by the learned potential PET-MAD, with every mass set to 25 u, and four hydrogens on each face, which extra anions balance (two H₂O in an oxide). Restraints kept it within 21 Å, the anions apart, and each hydrogen on an anion near its face. That potential, with D3's dispersion, laid the sheet on the film and set the stack's height. Then r²SCAN+rVV10 relaxed its atoms for up to about eight steps at Γ, and r²SCAN at one other k-point lined up the sheet and the film's middle by the potentials at their atoms. The insulator's edges are medians over 6 cells of the glass alone, which PET-MAD quenched and r²SCAN relaxed. They are from PBE0 with 1/ε∞ of exact exchange, in one snapshot of PET-MAD's zero-point and 300 K vibrations. The sheet is cut from the 2H crystal, as r²SCAN+rVV10 relaxes that. Its edges are the free sheet's in HSE06, each moved as spin–orbit coupling moves r²SCAN's. The code is our DFT code, but for the crystal, the spin–orbit shifts and the glass's ε∞, which are VASP's.", "check_against_measurements": {"summary": "This method failed its check, against 20 barriers for holes by photoemission on MoS₂ and WS₂ of one or more layers. A change of insulator was 1.31 eV off (root mean square), where 0.5 was allowed and predicting no change gives 1.28. The values were 1.0 eV off, and the worst, one each of TiO₂ and ZnO, 2.5 eV. Three changes of channel on silica were 0.95 eV off, against 0.57. Six conduction edges by internal photoemission were from 0.4 eV too low to 1.4 eV too high. These figures are from before hydrogen was tethered to the anions in the melt. The channel's gap, which the barrier for electrons subtracts, is unchecked, as are the density, the permittivity and the bonds.", "properties": {}}, "caveats": ["The barriers rest on the dipoles of the film's faces, which the potential and the assumed amount of hydrogen set, and the standard errors leave that out. The potential feels no long-range field, and nothing keeps a film unpolarised. So a stack's barriers are for the film's middle, between faces whose own can differ by 2 eV. An insulator that is grown on a sheet may meet it quite differently, and its screening of the sheet's gap isn't included.", "A stack has a gap if r²SCAN gives it over 0.3 eV at its one k-point. The others are averaged in, and the mean is unsound if they are the majority.", "By our own rule, a cell is partly crystallised if its cations' strongest Bragg peak is over half a perfect crystal's. Glassy ones have 0.15 to 0.4 of it, and some lie between.", "The hybrid's gaps of these glasses can miss those of real films by about 2 eV either way. Silica's is 9.9 eV against a measured 8.9 (Afanas'ev and Stesmans, 2000).", "The quick quench leaves defects in some films, such as molecules of water, or silicon with under four anions."], "against_photoemission": "This very pair wasn't compared. In the check's Al₂O₃ on monolayer MoS₂, the insulator's conduction edge over the channel's valence edge is 0.31 eV above one group's measured value, and the barrier for holes is 0.61 eV below one group's measured value. In the check's Al₂O₃ on multilayer MoS₂, the barrier for holes is within 0.1 eV of the median of 2 series of measurements (whose values span 0.0 eV). This design may miss by another amount.", "this_stack": {"electron_barrier_ev": 2.377, "hole_barrier_ev": 2.601, "r2scan_gap_at_one_k_point_ev": 1.78}, "mean_of_all_stacks": {"electron_barrier_ev": 2.324, "hole_barrier_ev": 2.651, "percent_with_a_gap": 100.0}, "partly_crystallised": false, "strongest_bragg_peak_of_the_cations": 0.162, "closest_pair_across_without_hydrogen": {"atoms": "S–O", "angstrom": 2.79}, "hydrogens_on_no_anion": 0, "oxygens_with_two_or_more_hydrogens": 0, "quench_ps": 14.7, "structure_from_learned_potential": {"lattice_angstrom": [[11.0, 0.0, 0.0], [-5.5, 9.526, 0.0], [0.0, 0.0, 26.455]], "sites_fractional": [["Mo", 0.1967, 0.6811, 0.0511], ["S", 0.8641, 0.3482, 0.9929], ["S", 0.8609, 0.346, 0.1103], ["Mo", 0.3652, 0.018, 0.052], ["S", 0.0301, 0.6816, 0.9928], ["S", 0.0322, 0.6823, 0.1104], ["Mo", 0.1979, 0.1812, 0.0536], ["S", 0.864, 0.8477, 0.9937], ["S", 0.8641, 0.8473, 0.1099], ["Mo", 0.3643, 0.5153, 0.0526], ["S", 0.0328, 0.1823, 0.9951], ["S", 0.0293, 0.1815, 0.1119], ["Mo", 0.5327, 0.8481, 0.0514], ["S", 0.197, 0.5131, 0.9934], ["S", 0.1977, 0.5174, 0.1111], ["Mo", 0.5304, 0.3478, 0.0525], ["S", 0.1993, 0.0169, 0.994], ["S", 0.1981, 0.0136, 0.1117], ["Mo", 0.6958, 0.6795, 0.052], ["S", 0.3627, 0.3475, 0.9943], ["S", 0.3651, 0.3501, 0.1119], ["Mo", 0.8646, 0.0156, 0.0521], ["S", 0.5299, 0.6796, 0.9932], ["S", 0.5308, 0.6825, 0.111], ["Mo", 0.6961, 0.1815, 0.0512], ["S", 0.3651, 0.8501, 0.993], ["S", 0.3653, 0.8498, 0.1083], ["Mo", 0.8629, 0.5139, 0.0519], ["S", 0.5296, 0.1829, 0.9929], ["S", 0.5317, 0.1822, 0.1108], ["Mo", 0.0326, 0.8488, 0.0519], ["S", 0.6957, 0.5134, 0.9933], ["S", 0.6974, 0.5148, 0.111], ["Mo", 0.0298, 0.348, 0.0526], ["S", 0.6991, 0.0157, 0.9929], ["S", 0.6975, 0.016, 0.1101], ["O", 0.2094, 0.7052, 0.6433], ["O", 0.3893, 0.0271, 0.2405], ["Al", 0.7616, 0.7039, 0.7823], ["Al", 0.7898, 0.3433, 0.71], ["O", 0.6893, 0.179, 0.6747], ["O", 0.4095, 0.4047, 0.5699], ["O", 0.1311, 0.8295, 0.3737], ["O", 0.3785, 0.1424, 0.3981], ["O", 0.8878, 0.9321, 0.4773], ["Al", 0.5417, 0.8814, 0.3243], ["O", 0.9178, 0.0753, 0.8228], ["O", 0.4349, 0.6965, 0.5577], ["O", 0.8485, 0.1511, 0.2522], ["La", 0.8381, 0.2784, 0.849], ["Al", 0.0798, 0.8354, 0.3102], ["O", 0.7018, 0.7954, 0.8142], ["O", 0.2491, 0.9404, 0.598], ["Al", 0.3746, 0.0832, 0.4648], ["O", 0.959, 0.4825, 0.6959], ["O", 0.7503, 0.3466, 0.7721], ["O", 0.5433, 0.8898, 0.2111], ["O", 0.6686, 0.0203, 0.8666], ["O", 0.7021, 0.4135, 0.6723], ["O", 0.8995, 0.4123, 0.3096], ["O", 0.1398, 0.5284, 0.8326], ["Al", 0.568, 0.8701, 0.5495], ["O", 0.911, 0.1344, 0.63], ["O", 0.6182, 0.0554, 0.2953], ["O", 0.9714, 0.5426, 0.4089], ["Al", 0.7266, 0.0895, 0.6132], ["O", 0.4241, 0.9473, 0.6973], ["Al", 0.9888, 0.412, 0.3709], ["Al", 0.0035, 0.1436, 0.7652], ["O", 0.3902, 0.7427, 0.3007], ["O", 0.0647, 0.089, 0.3793], ["O", 0.3499, 0.9312, 0.509], ["O", 0.1249, 0.423, 0.6162], ["La", 0.0198, 0.104, 0.286], ["Al", 0.9606, 0.1551, 0.4013], ["O", 0.1703, 0.527, 0.2537], ["O", 0.0918, 0.0444, 0.8979], ["Al", 0.1495, 0.6852, 0.3962], ["O", 0.6588, 0.6031, 0.7307], ["Al", 0.3401, 0.1365, 0.2709], ["O", 0.5329, 0.0744, 0.4513], ["Al", 0.6411, 0.3738, 0.8127], ["Al", 0.5068, 0.4619, 0.3154], ["Al", 0.1843, 0.4222, 0.7991], ["O", 0.6445, 0.5943, 0.283], ["O", 0.5615, 0.4382, 0.3789], ["O", 0.7129, 0.4853, 0.4675], ["Al", 0.6452, 0.0856, 0.404], ["O", 0.2167, 0.4896, 0.5119], ["Al", 0.534, 0.2667, 0.3661], ["O", 0.9754, 0.2499, 0.904], ["Al", 0.0128, 0.5321, 0.262], ["Al", 0.6375, 0.2878, 0.6251], ["Al", 0.7563, 0.7696, 0.2813], ["Al", 0.8482, 0.9717, 0.6618], ["O", 0.9984, 0.7198, 0.4914], ["O", 0.5416, 0.0005, 0.5814], ["O", 0.1606, 0.1146, 0.7663], ["Al", 0.3008, 0.2702, 0.7931], ["Al", 0.1052, 0.9769, 0.6153], ["O", 0.2031, 0.0265, 0.313], ["Al", 0.599, 0.007, 0.7074], ["Al", 0.046, 0.1617, 0.8741], ["O", 0.2001, 0.2923, 0.8407], ["O", 0.0402, 0.9686, 0.5507], ["O", 0.9383, 0.0137, 0.719], ["Al", 0.4396, 0.8797, 0.4528], ["Al", 0.9149, 0.0238, 0.5363], ["O", 0.0164, 0.3174, 0.4316], ["O", 0.5207, 0.9071, 0.3875], ["La", 0.8618, 0.6448, 0.6745], ["Al", 0.7891, 0.2198, 0.3046], ["O", 0.4772, 0.28, 0.303], ["Al", 0.7261, 0.9594, 0.8154], ["O", 0.7638, 0.2582, 0.5879], ["O", 0.9206, 0.4923, 0.2059], ["O", 0.9331, 0.7814, 0.7543], ["O", 0.2341, 0.1815, 0.2336], ["O", 0.9702, 0.5647, 0.5987], ["Al", 0.4869, 0.4603, 0.7327], ["O", 0.4157, 0.3761, 0.6782], ["Al", 0.893, 0.551, 0.4653], ["O", 0.6932, 0.8784, 0.3045], ["Al", 0.3651, 0.2906, 0.623], ["La", 0.1982, 0.6974, 0.5444], ["O", 0.1625, 0.554, 0.3578], ["Al", 0.2766, 0.8796, 0.6616], ["O", 0.7501, 0.9685, 0.5628], ["Al", 0.0748, 0.5308, 0.6458], ["O", 0.1455, 0.9248, 0.6822], ["O", 0.6795, 0.425, 0.5689], ["Al", 0.2755, 0.5599, 0.3081], ["O", 0.4573, 0.1933, 0.6132], ["O", 0.6758, 0.9419, 0.6612], ["Al", 0.6978, 0.9801, 0.2445], ["Al", 0.5378, 0.3894, 0.5268], ["O", 0.9174, 0.8718, 0.6358], ["O", 0.0356, 0.312, 0.7638], ["Al", 0.7215, 0.8728, 0.4454], ["O", 0.9319, 0.2279, 0.3455], ["Al", 0.0305, 0.8921, 0.4902], ["O", 0.7823, 0.0467, 0.4184], ["O", 0.1822, 0.0032, 0.4548], ["O", 0.8012, 0.8895, 0.2245], ["O", 0.9371, 0.4428, 0.5066], ["O", 0.3462, 0.4527, 0.3153], ["Al", 0.1895, 0.0267, 0.3859], ["Al", 0.842, 0.4271, 0.563], ["Al", 0.0482, 0.3621, 0.4961], ["O", 0.0953, 0.7185, 0.2723], ["O", 0.9317, 0.8501, 0.3006], ["O", 0.6874, 0.031, 0.7638], ["Al", 0.0727, 0.2526, 0.6035], ["O", 0.5771, 0.8609, 0.4819], ["O", 0.0129, 0.2132, 0.5355], ["O", 0.1776, 0.1708, 0.6187], ["O", 0.4403, 0.2012, 0.516], ["Al", 0.4146, 0.0557, 0.5644], ["Al", 0.0586, 0.95, 0.7335], ["La", 0.3163, 0.7737, 0.2191], ["O", 0.6813, 0.7195, 0.4164], ["O", 0.4799, 0.3301, 0.7827], ["O", 0.4938, 0.5002, 0.4862], ["Al", 0.614, 0.5475, 0.4339], ["O", 0.7318, 0.5633, 0.8247], ["O", 0.2715, 0.736, 0.4442], ["O", 0.335, 0.442, 0.767], ["O", 0.6663, 0.3164, 0.8694], ["Al", 0.3852, 0.5281, 0.5323], ["O", 0.6792, 0.233, 0.3673], ["H", 0.4843, 0.0493, 0.2502], ["H", 0.2652, 0.235, 0.2026], ["H", 0.8149, 0.8711, 0.1897], ["H", 0.8412, 0.5052, 0.2022], ["H", 0.0221, 0.9477, 0.902], ["H", 0.1875, 0.5736, 0.8632], ["H", 0.7381, 0.5807, 0.8604], ["H", 0.6728, 0.9929, 0.9007]]}, "structure_after_r2scan": {"lattice_angstrom": [[11.0, 0.0, 0.0], [-5.5, 9.526, 0.0], [0.0, 0.0, 26.455]], "sites_fractional": [["Mo", 0.2614, 0.714, 0.0502], ["S", 0.9287, 0.3816, 0.992], ["S", 0.9285, 0.3795, 0.1101], ["Mo", 0.4287, 0.0488, 0.0509], ["S", 0.0939, 0.7139, 0.9921], ["S", 0.0961, 0.7143, 0.1105], ["Mo", 0.2619, 0.214, 0.052], ["S", 0.9277, 0.8798, 0.993], ["S", 0.9288, 0.8809, 0.1103], ["Mo", 0.4289, 0.5479, 0.0513], ["S", 0.0966, 0.2147, 0.9928], ["S", 0.0948, 0.2147, 0.1108], ["Mo", 0.5958, 0.8805, 0.0513], ["S", 0.2619, 0.5467, 0.9918], ["S", 0.2621, 0.5486, 0.1102], ["Mo", 0.5956, 0.3806, 0.0514], ["S", 0.2619, 0.0483, 0.9922], ["S", 0.2626, 0.0473, 0.1107], ["Mo", 0.761, 0.7133, 0.0517], ["S", 0.4284, 0.3803, 0.9925], ["S", 0.4292, 0.3814, 0.1106], ["Mo", 0.9292, 0.0483, 0.0513], ["S", 0.5955, 0.7137, 0.9921], ["S", 0.5948, 0.7141, 0.1106], ["Mo", 0.7622, 0.2143, 0.051], ["S", 0.4294, 0.8818, 0.9916], ["S", 0.4277, 0.8814, 0.1083], ["Mo", 0.9282, 0.5467, 0.0518], ["S", 0.5954, 0.2149, 0.9919], ["S", 0.5957, 0.214, 0.1104], ["Mo", 0.0962, 0.8815, 0.0514], ["S", 0.7618, 0.5471, 0.9923], ["S", 0.7615, 0.547, 0.1105], ["Mo", 0.0948, 0.3805, 0.0511], ["S", 0.7628, 0.0475, 0.9922], ["S", 0.7618, 0.0476, 0.1103], ["O", 0.1898, 0.6971, 0.6435], ["O", 0.3772, 0.0235, 0.2398], ["Al", 0.7439, 0.6943, 0.7826], ["Al", 0.771, 0.3335, 0.7107], ["O", 0.6718, 0.1696, 0.6747], ["O", 0.3919, 0.3968, 0.5715], ["O", 0.1152, 0.821, 0.3733], ["O", 0.3614, 0.1351, 0.398], ["O", 0.8711, 0.9242, 0.4774], ["Al", 0.5264, 0.8746, 0.3235], ["O", 0.9014, 0.0646, 0.824], ["O", 0.4188, 0.689, 0.5578], ["O", 0.8363, 0.1435, 0.2519], ["La", 0.8269, 0.271, 0.8506], ["Al", 0.0647, 0.8274, 0.3099], ["O", 0.6861, 0.7854, 0.8161], ["O", 0.2313, 0.9316, 0.5981], ["Al", 0.3572, 0.0743, 0.4649], ["O", 0.9395, 0.4736, 0.6965], ["O", 0.7288, 0.3298, 0.7729], ["O", 0.5328, 0.8829, 0.2097], ["O", 0.6526, 0.0113, 0.8671], ["O", 0.6822, 0.4031, 0.6732], ["O", 0.8873, 0.4051, 0.3086], ["O", 0.1177, 0.5144, 0.8356], ["Al", 0.551, 0.8629, 0.5493], ["O", 0.894, 0.1259, 0.6297], ["O", 0.6057, 0.0483, 0.2942], ["O", 0.9574, 0.5343, 0.4084], ["Al", 0.7094, 0.0812, 0.6131], ["O", 0.407, 0.9377, 0.6973], ["Al", 0.9745, 0.4045, 0.3701], ["Al", 0.9878, 0.135, 0.7667], ["O", 0.3741, 0.7396, 0.2985], ["O", 0.0487, 0.0807, 0.3792], ["O", 0.3338, 0.9222, 0.5094], ["O", 0.107, 0.4154, 0.6167], ["La", 0.0023, 0.0922, 0.2864], ["Al", 0.9451, 0.1474, 0.4016], ["O", 0.1554, 0.525, 0.2508], ["O", 0.0824, 0.0336, 0.8983], ["Al", 0.1345, 0.677, 0.3956], ["O", 0.6384, 0.5927, 0.7318], ["Al", 0.3248, 0.1297, 0.2712], ["O", 0.5147, 0.0655, 0.4504], ["Al", 0.6252, 0.363, 0.8139], ["Al", 0.4912, 0.4554, 0.3155], ["Al", 0.1671, 0.4127, 0.8014], ["O", 0.6306, 0.5845, 0.2824], ["O", 0.5428, 0.4307, 0.3793], ["O", 0.6994, 0.4778, 0.4663], ["Al", 0.6289, 0.0783, 0.4035], ["O", 0.2008, 0.4814, 0.5123], ["Al", 0.5173, 0.2601, 0.3663], ["O", 0.9514, 0.226, 0.908], ["Al", 0.9963, 0.5271, 0.2603], ["Al", 0.62, 0.2784, 0.6255], ["Al", 0.7408, 0.76, 0.2814], ["Al", 0.832, 0.965, 0.6625], ["O", 0.9828, 0.712, 0.4914], ["O", 0.5248, 0.9931, 0.5815], ["O", 0.1438, 0.1044, 0.7681], ["Al", 0.2831, 0.2596, 0.7955], ["Al", 0.0879, 0.9688, 0.6154], ["O", 0.1878, 0.018, 0.3128], ["Al", 0.5819, 0.9972, 0.7075], ["Al", 0.0282, 0.1463, 0.876], ["O", 0.1803, 0.2812, 0.8425], ["O", 0.0229, 0.9602, 0.5508], ["O", 0.9243, 0.0089, 0.7192], ["Al", 0.4231, 0.871, 0.4523], ["Al", 0.8982, 0.016, 0.5365], ["O", 0.0022, 0.3107, 0.4313], ["O", 0.5051, 0.8997, 0.3866], ["La", 0.8409, 0.6354, 0.6735], ["Al", 0.7756, 0.2133, 0.3039], ["O", 0.4606, 0.2736, 0.3033], ["Al", 0.7096, 0.9493, 0.8159], ["O", 0.7464, 0.2498, 0.5878], ["O", 0.8906, 0.4853, 0.2073], ["O", 0.914, 0.7732, 0.7536], ["O", 0.2172, 0.1745, 0.2349], ["O", 0.9509, 0.555, 0.5989], ["Al", 0.4675, 0.4489, 0.7344], ["O", 0.3943, 0.3626, 0.6804], ["Al", 0.8788, 0.5437, 0.4647], ["O", 0.6766, 0.8686, 0.3037], ["Al", 0.3464, 0.2811, 0.6245], ["La", 0.1811, 0.6888, 0.545], ["O", 0.1473, 0.5477, 0.356], ["Al", 0.2589, 0.8716, 0.6619], ["O", 0.7328, 0.9611, 0.5623], ["Al", 0.0557, 0.5223, 0.6463], ["O", 0.1288, 0.9181, 0.6821], ["O", 0.6614, 0.4163, 0.5694], ["Al", 0.26, 0.5565, 0.3057], ["O", 0.4393, 0.185, 0.6135], ["O", 0.6592, 0.9334, 0.661], ["Al", 0.6853, 0.9727, 0.244], ["Al", 0.5175, 0.3791, 0.5285], ["O", 0.9, 0.8644, 0.6362], ["O", 0.0174, 0.3026, 0.7664], ["Al", 0.7049, 0.8655, 0.4455], ["O", 0.9156, 0.2191, 0.3456], ["Al", 0.0137, 0.8839, 0.4903], ["O", 0.7657, 0.0391, 0.418], ["O", 0.1653, 0.9937, 0.4547], ["O", 0.7876, 0.88, 0.2245], ["O", 0.9217, 0.4351, 0.5066], ["O", 0.334, 0.4528, 0.3136], ["Al", 0.1733, 0.0182, 0.386], ["Al", 0.8235, 0.418, 0.5626], ["Al", 0.0324, 0.3545, 0.4959], ["O", 0.0807, 0.7139, 0.2702], ["O", 0.9156, 0.8412, 0.3014], ["O", 0.67, 0.0174, 0.7636], ["Al", 0.0555, 0.2453, 0.6035], ["O", 0.5607, 0.8536, 0.4817], ["O", 0.9959, 0.2056, 0.5356], ["O", 0.1594, 0.1625, 0.6189], ["O", 0.4223, 0.1921, 0.5164], ["Al", 0.3968, 0.0469, 0.5646], ["Al", 0.0419, 0.942, 0.7335], ["La", 0.3052, 0.7716, 0.2162], ["O", 0.663, 0.711, 0.4169], ["O", 0.4624, 0.3202, 0.7852], ["O", 0.4787, 0.4917, 0.4876], ["Al", 0.5981, 0.5394, 0.4347], ["O", 0.7188, 0.5535, 0.8242], ["O", 0.2558, 0.7278, 0.4435], ["O", 0.317, 0.4316, 0.7692], ["O", 0.6566, 0.3115, 0.8711], ["Al", 0.3688, 0.5202, 0.533], ["O", 0.6621, 0.2253, 0.3666], ["H", 0.4717, 0.0456, 0.2501], ["H", 0.2493, 0.2382, 0.2066], ["H", 0.8046, 0.8629, 0.1901], ["H", 0.8132, 0.5024, 0.2082], ["H", 0.022, 0.9341, 0.8959], ["H", 0.1719, 0.5733, 0.8631], ["H", 0.7309, 0.571, 0.86], ["H", 0.6633, 0.9859, 0.9009]]}, "definitions": "The barrier for holes is the channel's valence edge less the insulator's, and that for electrons is the insulator's conduction edge less the channel's. By our own rule, the glass's valence edge passes over one filled level for every 20 anions, which in oxides usually puts it 0.2 to 0.7 eV under the highest, and with nitrogen can put it further. Its conduction edge passes over up to as many empty levels that are spread over fewer than ten atoms.", "run_times": ["r²SCAN and HSE06 on the channel in our DFT code, 2 runs (3 to 12 atoms): 8 to 30 s each on 16 vCPUs (AMD EPYC, Intel Xeon).", "melt, quench and vibrations of the glass with PET-MAD, 6 runs (120 atoms): 2,777 to 2,895 s each on 4 vCPUs (AMD EPYC).", "r²SCAN relaxation of the glass in our DFT code, 6 runs (120 atoms): 106 to 367 s each on 16 vCPUs (AMD EPYC, Intel Xeon).", "levels of the glass in our DFT code, once with HSE06 and twice with dielectric-dependent PBE0, 6 runs (120 atoms): 172 to 497 s each on 16 vCPUs (AMD EPYC, Intel Xeon).", "melt and quench of the film with PET-MAD, 16 runs (142 atoms): 2,081 to 4,354 s each on 4 vCPUs (AMD EPYC).", "relaxation of the sheet on the film with PET-MAD and D3, 16 runs (178 atoms): 449 to 817 s each on 4 vCPUs (AMD EPYC).", "r²SCAN+rVV10 relaxation of the stack in our DFT code, 16 runs (178 atoms): 58 to 168 s each on 16 vCPUs (AMD EPYC, Intel Xeon)."]}